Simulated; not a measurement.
{"formula": "Dy2Mn12P7", "space_group": "P-6", "property": "relaxed structure and formation energy", "method": {"name": "r²SCAN", "program": "our DFT code", "known_error": "On magnetic metals in our tests, it missed measured formation enthalpies by 0.08 eV per atom and volumes by 2% on average. Its competing phases and elements may have used any of our builds. Put on one zero, their energies agreed within 0.13 meV per atom in nine of ten, but about one magnetic run in fifty ended in another state."}, "notes": ["A learned potential took the relaxation's first steps, and DFT finished it. No distortion of lower symmetry was looked for, except any that an order of spins or orbitals brings, so the crystal may be unstable against one.", "The hull is built from a list of measured and predicted phases of these elements, in the same method. Most of those were relaxed by a learned potential and then loosely by DFT, which in a few left the potential's cell as it was.", "The states at the Fermi level are averaged over about 0.1 eV.", "A label such as Dy1 counts that element's sites, in the structure's order.", "Our list of phases has no other structure of this formula, so none was compared.", "Dy is calculated as trivalent, with its 4f electrons held in the core, so their moment and levels are left out. Its PAW file is pslibrary's, regenerated with an added f projector that was set by agreement with VASP.", "Holding 4f in the core leaves false steps in formation energy from one lanthanide to the next. The energy above the hull mostly cancels these steps. A frozen 4f shell overstates the lanthanides' contraction.", "r²SCAN can give a metal moments that are too large, or that the real one lacks, and can choose the wrong order.", "r²SCAN's large moments on Mn made several metals' volumes over 5% too large in our tests."], "caution": "Some of these results are doubtful; see the notes after them.", "structure": {"cell": {"a": 9.639, "c": 3.673}, "sites": [["Dy", "1a", 0, 0, 0], ["Dy", "1d", "1/3", "2/3", 0.5], ["Mn", "3j", 0.0986, 0.3821, 0], ["Mn", "3j", 0.3917, 0.2178, 0], ["Mn", "3k", 0.0511, 0.7645, 0.5], ["Mn", "3k", 0.5356, 0.1046, 0.5], ["P", "1e", "2/3", "1/3", 0], ["P", "3j", 0.0833, 0.6209, 0], ["P", "3k", 0.2485, 0.0445, 0.5]], "relaxed_in": "r²SCAN", "before_relaxation": {"source": "a calculated one from the Materials Project", "space_group": "P-6", "cell": {"a": 9.303, "c": 3.602}, "sites": [["Dy", "1a", 0, 0, 0], ["Dy", "1d", "1/3", "2/3", 0.5], ["Mn", "3j", 0.0918, 0.3822, 0], ["Mn", "3j", 0.3899, 0.2125, 0], ["Mn", "3k", 0.0581, 0.7698, 0.5], ["Mn", "3k", 0.5436, 0.1065, 0.5], ["P", "1e", "2/3", "1/3", 0], ["P", "3j", 0.0773, 0.6248, 0], ["P", "3k", 0.2586, 0.0515, 0.5]]}}, "values": {"formation_energy_eV_per_atom": -0.768, "energy_above_hull_meV_per_atom": 0, "band_gap_eV": 0.0, "states_at_fermi_level_per_eV_per_atom": 0.53, "unenhanced_sommerfeld_coefficient_mJ_per_K2_per_mol_of_atoms": 1.25, "density_g_per_cm3": 6.75, "volume_Å3_per_atom": 14.07, "magnetic_order_without_4f_moments": "antiferromagnetic", "kind_of_order_is_decided_in_this_method": true, "net_moment_without_4f_moments_μB_per_formula_unit": 0.0, "dimensions_of_bonding": 3, "is_polar": false, "nearest_neighbours_Å": {"Mn–P": 2.3, "Dy–P": 2.87}, "neighbours": {"Dy1 and Dy2": "6 P at 2.87 to 2.88 Å, 12 Mn at 3.13 to 3.66 Å and 2 Dy at 3.67 Å [DyP₆ trigonal prism]", "Mn1 and Mn3": "4 P at 2.38 to 2.42 Å, 5 Mn at 2.66 to 2.89 Å and 3 Dy at 3.13 to 3.31 Å [MnP₄ tetrahedron, angles 99 to 113°]", "Mn2": "4 P (1 at 2.30, 2 at 2.40 and 1 at 2.42 Å), 7 Mn at 2.66 to 2.83 Å and 1 Dy at 3.28 Å [MnP₄ tetrahedron, angles 98 to 117°]", "Mn4": "5 P (1 at 2.53, 2 at 2.59 and 2 at 2.65 Å) and 7 Mn at 2.79 to 2.89 Å", "P1": "9 Mn (3 at 2.30 and 6 at 2.65 Å)", "P2": "7 Mn at 2.38 to 2.59 Å and 2 Dy at 2.88 Å", "P3": "7 Mn (4 at 2.40, 2 at 2.42 and 1 at 2.53 Å) and 2 Dy at 2.87 Å"}, "lowest_mixture_of_other_formulas": [{"formula": "Mn2P", "space_group": "Pnma", "share_of_atoms": 0.714, "formation_energy_eV_per_atom": -0.553, "structure_is_by_analogy": true}, {"formula": "DyP", "space_group": "Fm-3m", "share_of_atoms": 0.191, "formation_energy_eV_per_atom": -1.877, "structure_is_from": "the Materials Project"}, {"formula": "Mn", "share_of_atoms": 0.095}], "energy_above_that_mixture_meV_per_atom": -15}, "notes_on_the_results": {"notes": ["Through its 6 P, each Dy shares faces with 2 Dy, edges with 12 Mn, and corners with 18 Mn. Through their 4 P, Mn1 and Mn3 each share edges with 3 Dy and 5 Mn, and corners with 2 Dy and 14 Mn (Mn–P–Mn 99 to 141°). Through its 4 P, Mn2 shares edges with 1 Dy and 7 Mn, and corners with 4 Dy and 12 Mn (Mn–P–Mn 100 to 141°). Through its 5 P, Mn4 shares edges with 1 Dy and 11 Mn, and corners with 4 Dy and 12 Mn (Mn–P–Mn 111 to 138°).", "The formation energy is relative to hcp Dy (taken without spin, though weak 5d moments would lower that metal by about 20 meV per atom in r²SCAN with 4f frozen), antiferromagnetic δ-Mn (lower in r²SCAN than its usual form) and black P (measured enthalpies usually start from red P or else from white P, which lies higher).", "The Mn₂P in the mixture lies 18 meV per atom below a measured form, which is in space group P-62m (COD 1539073).", "The relaxed crystal is itself among the listed phases, one from the Materials Project, and the Materials Project or the COD lists a sample in its space group.", "A non-collinear magnetic order, of which none was calculated, is likely to be lower.", "In its magnetic order, a distortion strains the crystal by up to 0.3% and shifts atoms by up to 0.04 Å, which is averaged out in the structure that is given."]}, "run_times": {"relaxation_and_ground_state": ["The learned potential PET-OMat, first guess at the structure, which DFT may not use (21 atoms): 11 s on 4 vCPUs (AMD EPYC).", "Our DFT code, r²SCAN single point (21 atoms, 63 k-points, spin-polarised): 33 s on 4 vCPUs (AMD EPYC).", "Our DFT code, r²SCAN single point, 104 runs (spin-polarised): from 13 s (21 atoms, 176 k-points, light settings) to 2.5 min (42 atoms, 160 k-points) on 16 vCPUs (AMD EPYC), summing to 63 min.", "Our DFT code, r²SCAN relaxation, 7 runs (spin-polarised): from 29 s (21 atoms, 160 k-points, 2 steps) to 1.9 min (42 atoms, 84 k-points, 6 steps) on 16 vCPUs (AMD EPYC), summing to 6.8 min.", "Our DFT code, r²SCAN single point with band energies (42 atoms, 160 k-points, bands at 140 k-points, spin-polarised): 4.8 min on 16 vCPUs (AMD EPYC).", "Together these used 20 vCPU-hours."]}}